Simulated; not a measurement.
{"formula": "SrAg2ZnSn", "space_group": "Imm2", "property": "orbital make-up of the electronic states", "method": {"name": "r²SCAN, with Löwdin's projections of the states", "program": "our DFT code", "known_error": "In our tests on 61 crystals, our DFT code and VASP agreed within 0.05 eV on a centre and 1 point on a share nine times in ten, but another choice of orbitals often changes a share by 10 to 60% of itself, and typically moves a centre by 0.1 eV, or by 0.3 for an early metal's d and 0.7 for a metal's p."}, "notes": ["Our DFT code projects the states on free atoms' orbitals, made orthogonal by Löwdin's method, and our own script averages over energy, so counts and shares are approximate.", "A shell's centre is the mean energy of the middle 80% of its filled states, over all its element's atoms, and its marks are the means around their 10% and 90% points. Its count includes its share of the bonds, so a formally empty shell has one too.", "In our tests against measurement (in arXiv:1505.05245 and arXiv:2007.11150), r²SCAN put the d states of Zn and Cd 1.6 to 3.2 eV too high.", "Energies are from the Fermi level, and states are counted down to −12 eV, or −17 for Zn 3d, Sn 5s and Sn 5p. A shell may have gaps between its marks, so its centre is a mean and needn't be a level. Weight in a distant band can pull a mark far out, and the centre too.", "Densities of states are of both spins, and are converged to about 5%, except beside narrow peaks and in dips. Those at the Fermi level are averaged over about 0.1 eV, so beside a steep edge they take in its tail.", "The rest of the states lies in shells that aren't named, such as most elements' outer s, or in no orbital, as between the atoms. Most metals' empty p shells aren't projected on, so their neighbours' counts and shares take in part of that weight.", "The empty d shell of Sr is projected on for the shares, and not for the counts.", "The d shell of Sr is wide enough to take in part of the neighbours' states, so its weight at the Fermi level can be too high.", "These states are calculated without spin–orbit coupling, which would split Sn 5p."], "values": {"filled_shells": {"Ag 4d": {"electrons_per_atom": 9.9, "centre_eV": -5.05, "lower_mark_eV": -5.8, "upper_mark_eV": -4.1}, "Zn 3d": {"electrons_per_atom": 10.0, "centre_eV": -7.49, "lower_mark_eV": -7.6, "upper_mark_eV": -7.2}, "Sn 5s": {"electrons_per_atom": 1.7, "centre_eV": -7.35, "lower_mark_eV": -9.0, "upper_mark_eV": -2.5}, "Sn 5p": {"electrons_per_atom": 3.7, "centre_eV": -2.53, "lower_mark_eV": -5.8, "upper_mark_eV": -0.5}}, "states_at_the_fermi_level_per_eV_per_atom": 0.3, "mean_states_per_eV_per_atom_in_ranges_from_the_fermi_level": {"−1.5 to 0 eV": 0.4, "−0.3 to 0 eV": 0.3, "0 to 0.3 eV": 0.39, "0 to 1.5 eV": 0.38}, "shares_at_the_fermi_level_percent": {"Sn 5p": 33, "Sr 4d": 27, "Ag 4d": 5, "Sn 5s": 2, "the rest": 32}, "states_at_the_fermi_level_per_eV_per_atom_of_its_element": {"Sr 4d": 0.4, "Ag 4d": 0.041, "Zn 3d": 0.007, "Sn 5s": 0.034, "Sn 5p": 0.49}}, "structure": {"cell": {"a": 4.504, "b": 4.608, "c": 11.285}, "sites": [["Sr", "2a", 0, 0, 0], ["Ag", "2a", 0, 0, 0.3906], ["Ag", "2b", 0, 0.5, 0.7369], ["Zn", "2a", 0, 0, 0.6171], ["Sn", "2b", 0, 0.5, 0.2496]], "relaxed_in": "r²SCAN", "starting_structure": "a calculated one from the Alexandria database"}, "ground_state": {"method": "r²SCAN", "program": "our DFT code", "energy_above_hull_meV_per_atom": 73, "magnetic_order": "none"}, "notes_on_the_results": {"notes": ["Within 1.5 eV of the Fermi level the density of states, per eV and atom and averaged over about 0.1 eV, is highest (0.53) at +0.30 eV. Within 1.5 eV of the Fermi level it is lowest (0.28) at the upper end of that range."]}, "run_times": {"this_property": ["Our DFT code, r²SCAN single point with density of states, 2 runs (5 atoms, 9×9×9 k-mesh, 16×16×16 k-mesh for the density of states): 35 to 51 s each on 16 vCPUs (AMD EPYC).", "Of these, the runs added for the analysis of the shells (methods run: r²SCAN) used 14 vCPU-minutes.", "Of these, the runs added for the analysis of the Fermi level (methods run: r²SCAN) used 9.3 vCPU-minutes.", "A calculation may also rest on runs that weren't added for it."]}}